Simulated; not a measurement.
{"formula": "CaMgAg2", "space_group": "R-3m", "property": "optical response and colour of a metal", "method": {"name": "r²SCAN", "program": "dft", "known_error": "In our tests on 21 metals, its reflectance near 633 nm missed the measured one by 4 percentage points in the median, but by 19 to 28 in copper, TiN and AuAl₂, and in an earlier test by 38 in VN."}, "notes": ["The spectrum is that of independent particles, without local fields or spin–orbit coupling. The free electrons' damping isn't calculated, but taken as 0.1 eV. The transitions between bands are smeared by 0.1 eV, and their lifetimes, which would smooth peaks and dips, are left out.", "A reflectance is a flat surface's at normal incidence, and the colour is that of its mirror reflection in daylight. They and ε are means over polarisations. The film is free-standing and has that mean ε, and the sunlight is AM1.5G. The sphere is far smaller than the wavelength, and a value for a range is a mean over photon energy.", "r²SCAN puts the filled d bands of Ag too high, so any transitions from them begin too low, in a true metal by some tenths of an eV.", "The lowest plasmon is taken as the first energy at which ε₁ rises through zero with an ε₂ under 2, or under 5 if that zero is sharp. The strongest peak of energy loss can lie far higher. Over 8 eV ε₁ often grazes zero, so the plasmon can be many eV wide, and another zero could have counted. Its energy hasn't been tested against measurement."], "values": {"unscreened_plasma_energy_of_free_electrons_eV": 6.58, "least_unscreened_plasma_energy_over_polarisations_eV": 5.29, "polarisation_of_plasmon_and_onset": "across c", "lowest_plasmon_eV": 8.58, "interband_onset_eV": null, "reflectance_percent": {"450 nm": 72, "550 nm": 82, "633 nm": 80, "650 nm": 79}, "permittivity_at_633_nm": {"ε1": -12, "ε2": 8.0}, "interband_ε2": {"0.5 eV": 72, "0.75 eV": 27, "1 eV": 18, "1.25 eV": 10, "1.5 eV": 6.8, "2 eV": 7.5, "3 eV": 3.0, "5 eV": 3.4}, "plasmonic_quality_−ε1/ε2_at_633_nm": 1.5, "colour_CIELAB": {"L*": 92, "a*": -3, "b*": 6, "C*": 7}, "sunlight_absorbed_by_an_opaque_piece_percent": 19, "daylight_through_a_10_nm_film_percent": 44, "width_of_hyperbolic_range_eV": 0.0, "absorption_of_a_small_sphere_in_water_um2_per_um3": {"400 to 700 nm": 37, "700 to 1350 nm": 3.7}, "mean_interband_ε2_from_800_to_2500_nm": 22}, "structure": {"cell": {"a": 4.754, "c": 14.009}, "sites": [["Ca", "3a", 0, 0, 0], ["Mg", "3b", 0, 0, 0.5], ["Ag", "6c", 0, 0, 0.2153]], "relaxed_in": "r²SCAN", "starting_structure": "a calculated one from the Alexandria database"}, "ground_state": {"method": "r²SCAN", "program": "dft", "energy_above_hull_meV_per_atom": 37, "magnetic_order": "none"}, "notes_on_the_results": {"notes": ["The free electrons' plasma energy is 6.58 eV (7.1 across c and 5.3 along c). The plasmon is given for light polarised across c, where the crystal conducts best. That polarisation's ε₁ first rises through zero at 4.00 eV, but with an ε₂ of 2.0 that is too damped to count as a plasmon. With such a loss a zero counts only if its width is under a fifth of its energy, and this one's width is 1.20 eV. The lowest zero that is sharp, or has little loss, is the plasmon at 8.58 eV. By axis, the lowest plasmons are: none under 8 eV (a zero at 4.00 eV is too damped) across c and 7.46 eV (a zero at 4.93 eV is too damped) along c.", "Up to 8 eV, the mean ε₂ of the transitions between bands has a local peak of 3.8 at 5.5 eV. For light polarised across c, the ε₂ of the transitions between bands is already over 1 at 0.3 eV, the lowest energy that is looked at, so no onset is given. A clear window, in which it stays under 1 just above the plasmon, is looked for only where the plasmon lies under 5 eV.", "At 633 nm, by axis, ε is −16 + 3.1i across c and −3.6 + 18i along c. Depending on the polarisation, it reflects 91% across c and 56% along c, a contrast of 35 points.", "Between 0.5 and 5 eV, a small sphere of it in water absorbs with its most prominent peak at 3.29 eV, where its cross-section for each volume is 163 μm² per μm³ and ε is −3.2 + 1.7i for the polarisation that absorbs most. The sphere's plasmon needs ε₁ near −3.5 and a small ε₂.", "From 4.00 eV to 4.77 eV, ε₁ is negative for one polarisation and positive for another, and that is the widest of several such stretches. But to count as hyperbolic it has to be larger in size than ε₂ in both, and no such range is 0.05 eV wide. Within that stretch it comes nearest at 4.49 eV, where ε is 0.58 + 3.1i across c and −0.51 + 2.5i along c."]}, "run_times": {"this_property": ["r²SCAN single point with independent-particle optics (4 atoms, 675 k-points, 62 bands, k·p interpolation between the k-points): 33 s on 4 vCPUs (AMD EPYC)."]}}